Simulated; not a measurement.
{"formula": "Rh5B2", "space_group": "C2/c", "property": "electric field gradients and quadrupole couplings", "method": {"name": "r²SCAN", "program": "dft", "known_error": "In our tests on 74 crystals, 83 quadrupole couplings of various elements lay typically 10% from the measured ones, and within 25% four times in five, though small ones can be far off."}, "notes": ["The gradients are for atoms at rest. Vzz is the tensor's principal value of largest size. A coupling is the size of eQVzz/h, for the isotope's tabulated quadrupole moment Q (Stone, IAEA, INDC(NDS)-0833, 2021). A site's number counts its element's sites in the structure's order."], "caution": "Some of these results are doubtful; see the notes after them.", "structure": {"cell": {"a": 12.402, "b": 4.891, "c": 5.424, "beta": 97.07}, "sites": [["Rh", "4e", 0, 0.0784, 0.25], ["Rh", "8f", 0.0952, 0.4, 0.9181], ["Rh", "8f", 0.2171, 0.0626, 0.3113], ["B", "8f", 0.1115, 0.1992, 0.5743]], "relaxed_in": "r²SCAN", "starting_structure": "a calculated one from the Alexandria database"}, "values": {"sites": {"Rh1": {"Vzz_1e21_V_per_m2": -2.43, "asymmetry": 0.21}, "Rh2": {"Vzz_1e21_V_per_m2": 6.54, "asymmetry": 0.48}, "Rh3": {"Vzz_1e21_V_per_m2": -4.37, "asymmetry": 0.91}, "B": {"Vzz_1e21_V_per_m2": 0.44, "asymmetry": 0.66, "Vzz_axis": "at 76° to its shortest bond (to Rh)", "isotope": "11B", "quadrupole_coupling_size_MHz": 0.435, "highest_NQR_line_MHz": 0.233}}}, "ground_state": {"method": "r²SCAN", "program": "dft", "energy_above_hull_meV_per_atom": 36, "magnetic_order": "none"}, "notes_on_the_results": {"notes": ["By Löwdin's projections, B's p orbital along the axis of Vzz holds 0.83 electrons, and the two across it 0.85 each on average. These counts move charge from anions to cations, so they compare only between sites with like neighbours, and to about 0.03 electron. In our tests an imbalance of under 0.2 electron followed the gradient poorly.", "At Rh1, Rh2 and Rh3, a coarser mesh of k-points may change the gradient by up to a quarter, or by 0.04 × 10²¹ V/m² where it is small.", "Where the asymmetry is near 1, Vzz's sign and axis say little."]}, "run_times": {"this_property": ["r²SCAN single point with electric field gradients, 2 runs (14 atoms): 12 s (540 k-points) and 28 s (1,200 k-points) on 16 vCPUs (AMD EPYC).", "r²SCAN single point (14 atoms, 540 k-points): 18 s on 16 vCPUs (AMD EPYC).", "Together these used 15 vCPU-minutes."]}}